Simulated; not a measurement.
{"material": "amorphous TeO₂", "defect": "Ni in place of Te", "method": "These results are calculated by density functional theory, in the hybrid HSE06 unless a key names another functional. The film is modelled by 6 periodic cells, with no surface, which were chosen from 8 for a low energy and a wide gap. First the learned potential PET-MAD-S 1.6 quenched them from the melt at about 50 K/ps, with springs to keep hot anions from pairing. r²SCAN then aged each by keeping whichever of over 100 local disturbances lowered it, and r²SCAN+rVV10 relaxed it to zero stress. Plain r²SCAN then relaxed its atoms once more. Each site is a random Te atom of a cell. The film only relaxes about the defect, and isn't melted or annealed with it, so an impurity that was there during growth may be bonded otherwise. Our plane-wave PAW DFT code relaxed each charge at fixed volume and spin, first in r²SCAN (500 eV) from distorted starts and from the neighbouring charges' structures, and then in HSE06 (450 eV) from the best of those, at Γ. Spin–orbit coupling and zero-point motion are left out. Charged cells have Kumagai and Oba's correction, and vertical levels that of Gake et al., both in our own code, with the film's dielectric constants from perturbation theory in r²SCAN, at Γ in one to three of its cells.", "known_error": "In our tests, mostly on vacancies, H and main-group guests in oxides and nitrides, a site's thermodynamic level in HSE06 moved by 0.05 eV in VASP at the same structures (root mean square), by 0.2 in a cell four times as large, and by 0.2 with 60% more starts, which moved a mean of six sites by 0.1. Most hardly moved, and a few by 1 eV or more. Those starts moved HSE06's vertical levels by 0.4 eV, and formation energies in both HSE06 and r²SCAN by 0.2, apart from two sites in Si₃N₄. Where we compared them, HSE06's gaps of such cells lay from about 1.5 eV under measured ones (SiO₂ and AlN) to about 1 over (Nb₂O₅), so whether a level near an edge is in a real film's gap isn't settled.", "check_against_measurements": "In HSE06, eleven vertical levels in amorphous oxides were 0.9 eV from measured absorption, photoemission and detrapping energies (root mean square), which misses our bar of 0.6, though an absorption also has the attraction that these leave out. The error in a change was 1.2 eV, against 2.1 for predicting none. HSE06's thermodynamic levels in two silicate glasses failed against redox potentials in melts: under 80% of pairs were in order, and changes were worse than predicting none. A melt compensates each charge and these cells don't, and the errors follow the defect's charge, by about 1 eV for each unit.", "definitions": "A level is the Fermi level at which two relaxed charges are equal in energy, whatever barrier lies between them. A vertical level keeps the atoms of its first charge, and has no attraction between electron and hole. Each method's edges are its own highest filled and lowest empty levels of the same cell with nothing added. They can be tail states, and they and the film's own traps can lie on the miscoordinated atoms that a fast quench leaves. U is the level at which a charge gains an electron less that at which it loses one. It is given only at sites where every carrier is on or beside the defect, and the spin on the Ni changes in both steps with no bond between anions made or broken, so its mean needn't be the difference of the mean levels. A carrier counts as spread if under about half of it lies in a sphere of 15 atoms' volume. So small a cell can't hold a shallow, hydrogen-like state. A state with no unpaired electron is spin-restricted. Each method has its own state of each charge, which is the lowest that it found, except that one with a spread carrier has to be 0.7 eV lower to count, and one with a carrier trapped elsewhere 0.5 eV. Charges that weren't tried can be lower, as the film itself can trap further carriers. A bond is any contact within 0.45 Å of the covalent radii's sum that no third atom bridges at over 80°. Formation energies have the Fermi level at the method's own valence edge, and exchange atoms with fcc Ni and trigonal Te. They leave out what the glass itself gained, where undoing the defect shows a gain. If the Ni held all the change, its formal valence would be the charge plus 4. An atom's spin or share is that in its Voronoi cell.", "charges_tried": ["+1", "0", "−1", "−2", "−3"], "site": "3 of 6", "place_angstrom": [5.95, 5.99, 7.35], "bonds_of_the_Te_that_was_there_in_r2scan": "O at 1.90, O at 1.94, O at 2.01, O at 2.10 Å", "the_host_cells_atoms_by_number_of_bonds_in_r2scan": {"O": {"1": 4, "2": 59, "3": 5}, "Te": {"3": 6, "4": 21, "5": 7}}, "structure_before_relaxing_made_from_the_r2scan_host": {"lattice_angstrom": [[11.689, 0.413, 0.108], [0.408, 12.159, -0.186], [0.103, -0.189, 11.283]], "positions_angstrom": {"O1": [3.26, 4.94, 6.33], "O2": [4.18, 8.96, 10.59], "O3": [10.74, 4.18, 10.02], "O4": [5.55, 7.62, 1.23], "O5": [5.64, 3.93, 7.05], "O6": [0.35, 11.66, 9.03], "O7": [6.47, 4.13, 11.32], "O8": [8.82, 3.0, 3.57], "O9": [9.01, 12.42, 3.95], "O10": [1.46, 7.11, 0.15], "O11": [7.77, 5.45, 6.95], "O12": [10.88, 8.06, 4.29], "O13": [7.81, 9.71, 9.44], "O14": [1.95, 4.43, 10.61], "O15": [10.85, 7.01, 6.99], "O16": [8.89, 3.19, 0.95], "O17": [8.99, 0.51, 8.38], "O18": [0.44, 1.87, 5.2], "O19": [8.43, 5.95, 0.67], "O20": [6.99, 1.53, 10.5], "O21": [9.34, 10.75, 6.12], "O22": [8.94, 6.04, 4.64], "O23": [3.32, 7.07, 8.17], "O24": [5.22, 1.36, 7.02], "O25": [9.99, 0.0, 0.33], "O26": [1.69, 9.09, 3.88], "O27": [10.62, 7.76, 0.66], "O28": [4.15, 11.23, 5.41], "O29": [8.18, 9.56, 4.22], "O30": [6.61, 2.47, 1.99], "O31": [1.73, 1.72, 9.94], "O32": [3.09, 8.32, 1.69], "O33": [6.19, 5.41, 9.15], "O34": [1.6, 1.04, 2.68], "O35": [4.72, 3.92, 3.41], "O36": [8.31, 3.49, 9.14], "O37": [-0.43, -0.4, 6.59], "O38": [5.25, 12.32, 0.53], "O39": [4.53, 6.67, 3.9], "O40": [9.64, 10.31, 2.04], "O41": [8.12, 8.68, 0.53], "O42": [9.12, 7.38, 9.28], "O43": [6.41, 10.2, 6.38], "O44": [9.87, 3.98, 5.93], "O45": [3.16, 2.78, 8.02], "O46": [11.67, 6.57, 9.51], "O47": [6.04, 2.11, 4.54], "O48": [1.32, 6.47, 2.78], "O49": [2.12, 3.72, 2.27], "O50": [3.59, 11.19, 2.5], "O51": [4.33, 10.13, 8.07], "O52": [3.75, 5.55, 1.47], "O53": [4.48, 1.19, 9.74], "O54": [6.17, 12.07, 3.06], "O55": [6.7, 7.77, 7.94], "O56": [3.46, 1.34, 4.48], "O57": [1.02, 9.96, -0.29], "O58": [2.28, 9.59, 6.5], "O59": [5.37, 9.34, 3.53], "O60": [10.89, 2.61, 7.91], "O61": [13.44, 7.4, 5.84], "O62": [10.43, 5.86, 2.52], "O63": [10.73, 1.4, 2.59], "O64": [6.58, 7.69, 5.28], "O65": [7.82, 2.35, 6.4], "O66": [0.48, 2.58, 0.81], "O67": [7.73, 11.53, 0.38], "O68": [3.0, 11.38, 9.91], "Te69": [7.51, 4.32, 1.57], "Te70": [2.09, 5.96, 7.38], "Te71": [4.98, 1.97, 2.93], "Te72": [4.38, 9.57, 6.23], "Te73": [6.7, 0.92, 5.91], "Te74": [9.26, 10.42, 0.15], "Te75": [0.16, 5.71, -0.1], "Te76": [0.6, 11.78, -0.38], "Te77": [10.84, 6.19, 4.36], "Te78": [8.11, 4.29, 5.34], "Te79": [9.74, 10.68, 4.1], "Te80": [10.57, 11.31, 7.82], "Te81": [9.13, 7.36, 1.74], "Te82": [7.79, 8.96, 6.11], "Te83": [2.77, 12.04, 4.05], "Te84": [2.89, 9.55, 9.37], "Te85": [10.13, 6.02, 8.36], "Te86": [2.26, 3.03, 0.23], "Te87": [6.46, 3.32, 9.58], "Te88": [9.98, 2.54, 9.64], "Te89": [4.12, 3.04, 6.4], "Te90": [8.81, 1.54, 2.38], "Te91": [10.5, 1.92, 6.14], "Te92": [3.95, 7.2, 0.35], "Te93": [7.35, 7.98, 9.83], "Te94": [6.05, 7.59, 3.32], "Te95": [1.2, 8.15, 1.98], "Te96": [6.43, 12.06, 10.26], "Te97": [5.39, 10.77, 1.97], "Te98": [0.35, 2.43, 2.8], "Te99": [0.9, 8.7, 5.53], "Te100": [2.93, 0.85, 8.75], "Te101": [3.2, 5.15, 3.25], "Ni102": [5.95, 5.99, 7.35]}}, "gap_in_hse06_ev": 3.94, "gap_in_r2scan_ev": 3.1, "levels": [{"charges": "+1/0", "above_valence_edge_in_hse06_ev": 0.31, "below_conduction_edge_in_hse06_ev": 3.64, "above_valence_edge_in_r2scan_ev": 0.38, "notes_on_hse06": ["Here a carrier lies mainly on the film's atoms beyond the defect's first neighbours at charge +1 and 0, in a trap that the film has anyway or that the defect made."]}, {"charges": "0/−1", "above_valence_edge_in_hse06_ev": 2.94, "below_conduction_edge_in_hse06_ev": 1.0, "above_valence_edge_in_r2scan_ev": 1.79, "notes_on_hse06": ["Here a carrier lies mainly on the film's atoms beyond the defect's first neighbours at charge 0, in a trap that the film has anyway or that the defect made."]}, {"charges": "−1/−2", "above_valence_edge_in_hse06_ev": 0.72, "below_conduction_edge_in_hse06_ev": 3.22, "above_valence_edge_in_r2scan_ev": 0.78}, {"charges": "−2/−3", "above_valence_edge_in_hse06_ev": 3.22, "below_conduction_edge_in_hse06_ev": 0.72, "above_valence_edge_in_r2scan_ev": 2.63, "notes_on_hse06": ["Here a carrier lies mainly on the film's atoms beyond the defect's first neighbours at charge −3, in a trap that the film has anyway or that the defect made."]}, {"charges": "0/−2", "above_valence_edge_in_hse06_ev": 1.83, "below_conduction_edge_in_hse06_ev": 2.11, "above_valence_edge_in_r2scan_ev": 1.29, "notes_on_hse06": ["Here a carrier lies mainly on the film's atoms beyond the defect's first neighbours at charge 0, in a trap that the film has anyway or that the defect made."]}], "vertical_levels": [{"from_charge": "+1", "to_charge": "0", "above_valence_edge_in_hse06_ev": 1.58, "below_conduction_edge_in_hse06_ev": 2.36}, {"from_charge": "−1", "to_charge": "−2", "above_valence_edge_in_hse06_ev": 1.99, "below_conduction_edge_in_hse06_ev": 1.95}], "states_in_hse06": [{"charge": "+1", "unpaired_electrons": 1, "carriers": "some trapped elsewhere in the film", "lowest_of_the_charges_tried_at_fermi_levels": "below 0.31 eV", "formation_energy_in_r2scan_ev": -0.49, "correction_included_in_hse06_ev": -0.1, "bonds_of_the_added_Ni": "O at 1.83, O at 1.88, O at 1.92, O at 1.92, O at 1.96 Å", "atoms_with_most_spin": [{"atom": "Ni102", "spin": 0.95}, {"atom": "O33", "spin": 0.12, "from_the_added_atom_angstrom": 2.0, "bonds": "Ni at 1.96, Te at 1.99, Te at 2.23 Å"}], "trapped_pairs": [{"what": "two holes, on a Te that five or six short bonds show to be hexavalent", "mainly_on": [{"atom": "Te74", "from_the_added_atom_angstrom": 6.3, "bonds": "O at 1.88, O at 1.89, O at 1.90, O at 1.94, O at 1.95, O at 2.00 Å"}]}], "other_minima": [{"uncorrected_energy_over_this_in_hse06_ev": -0.14, "unpaired_electrons": 1}], "unpaired_electrons_tried_in_either_method": [1, 3, 5], "starts": {"HSE06": 3, "r²SCAN": 18}, "largest_force_ev_per_angstrom": 0.023, "relaxed_positions_of_atoms_that_moved_over_0.15_angstrom": {"O1": [2.58, 4.93, 6.57], "O4": [5.35, 7.63, 1.25], "O5": [5.41, 4.53, 6.82], "O6": [0.21, 11.64, 8.93], "O8": [8.83, 2.84, 3.28], "O10": [1.14, 6.92, 0.36], "O12": [11.01, 8.25, 4.49], "O13": [8.43, 9.18, 9.91], "O14": [1.7, 4.28, 10.81], "O15": [10.94, 6.85, 6.83], "O16": [8.93, 3.07, 0.65], "O17": [8.86, 0.48, 8.29], "O18": [0.2, 1.74, 5.13], "O19": [8.51, 6.12, 0.74], "O22": [9.07, 6.17, 4.6], "O23": [4.36, 6.92, 7.67], "O24": [5.16, 1.8, 7.03], "O25": [9.94, -1.22, -0.35], "O26": [1.65, 9.32, 3.83], "O27": [10.06, 8.44, 0.71], "O28": [4.54, 11.48, 5.37], "O30": [6.65, 2.33, 1.9], "O32": [2.84, 8.43, 1.58], "O33": [6.51, 5.48, 9.24], "O34": [1.57, 1.04, 2.84], "O35": [4.74, 3.91, 3.04], "O37": [-0.62, -0.42, 6.54], "O40": [9.57, 10.74, 2.04], "O41": [7.65, 8.98, 1.21], "O42": [9.25, 6.8, 9.21], "O43": [6.62, 10.15, 6.39], "O45": [3.18, 2.95, 8.15], "O46": [11.82, 6.32, 9.34], "O47": [6.06, 2.24, 4.45], "O48": [1.51, 6.55, 3.14], "O49": [1.91, 3.78, 2.28], "O50": [3.7, 11.37, 2.55], "O51": [4.56, 10.41, 8.03], "O52": [3.53, 5.63, 1.43], "O54": [6.29, 12.09, 2.97], "O55": [6.85, 7.72, 8.07], "O56": [3.53, 1.55, 4.47], "O57": [1.21, 9.52, -0.96], "O58": [2.48, 10.08, 6.37], "O61": [13.78, 7.84, 6.01], "O62": [10.69, 6.46, 2.5], "O63": [10.71, 1.03, 2.68], "O65": [7.69, 2.64, 6.43], "O66": [0.36, 2.3, 0.92], "O67": [7.77, 11.54, 0.2], "O68": [2.77, 11.32, 9.76], "Te69": [7.63, 4.0, 1.59], "Te70": [2.56, 6.51, 7.52], "Te72": [4.63, 9.81, 6.2], "Te73": [6.59, 1.21, 5.96], "Te74": [8.92, 10.05, 0.34], "Te75": [-0.01, 5.48, -0.24], "Te76": [0.53, 11.22, -0.64], "Te77": [10.96, 6.39, 4.48], "Te78": [8.11, 4.51, 5.41], "Te80": [10.42, 11.26, 7.78], "Te81": [8.98, 7.41, 1.96], "Te82": [7.87, 8.8, 6.0], "Te83": [2.95, 12.15, 4.14], "Te84": [3.13, 9.55, 9.2], "Te85": [10.35, 5.68, 8.13], "Te86": [2.09, 2.88, 0.46], "Te87": [6.52, 3.52, 9.58], "Te88": [9.9, 2.48, 9.75], "Te89": [3.97, 3.4, 6.49], "Te90": [8.79, 1.17, 2.44], "Te91": [10.31, 1.9, 6.22], "Te92": [3.77, 7.28, 0.37], "Te93": [7.54, 7.36, 9.81], "Te95": [1.04, 8.0, 2.1], "Te98": [0.11, 2.18, 2.96], "Te99": [1.11, 9.07, 5.58], "Te100": [2.89, 1.03, 8.75], "Ni102": [6.09, 6.12, 7.44]}}, {"charge": "0", "unpaired_electrons": 2, "carriers": "some trapped elsewhere in the film", "lowest_of_the_charges_tried_at_fermi_levels": "above 0.31 eV and below 1.83 eV", "formation_energy_in_r2scan_ev": -0.11, "bonds_of_the_added_Ni": "O at 1.97, O at 2.02, O at 2.03, O at 2.05, O at 2.24 Å", "atoms_with_most_spin": [{"atom": "Ni102", "spin": 1.76}], "trapped_pairs": [{"what": "two holes, on a Te that five or six short bonds show to be hexavalent", "mainly_on": [{"atom": "Te74", "from_the_added_atom_angstrom": 6.4, "bonds": "O at 1.88, O at 1.89, O at 1.89, O at 1.94, O at 1.95, O at 1.99 Å"}]}], "unpaired_electrons_tried_in_either_method": [0, 2, 4], "starts": {"HSE06": 1, "r²SCAN": 24}, "largest_force_ev_per_angstrom": 0.044, "relaxed_positions_of_atoms_that_moved_over_0.15_angstrom": {"O1": [2.62, 4.94, 6.56], "O2": [4.34, 8.97, 10.58], "O3": [10.87, 3.92, 10.06], "O5": [5.4, 4.47, 6.96], "O8": [8.82, 2.89, 3.36], "O10": [1.15, 6.85, 0.23], "O11": [8.17, 5.54, 6.89], "O12": [11.01, 8.29, 4.54], "O13": [8.55, 9.29, 9.9], "O14": [1.71, 4.25, 10.75], "O15": [10.8, 6.75, 6.66], "O16": [8.94, 3.1, 0.71], "O18": [0.29, 1.69, 5.13], "O19": [8.61, 6.15, 0.74], "O20": [6.98, 1.61, 10.36], "O22": [9.18, 6.03, 4.35], "O23": [4.23, 7.1, 7.54], "O24": [5.18, 1.76, 7.02], "O25": [9.98, -1.06, -0.27], "O26": [1.65, 9.5, 3.91], "O27": [10.12, 8.54, 0.69], "O28": [4.46, 11.43, 5.4], "O32": [2.85, 8.36, 1.48], "O33": [6.59, 5.57, 9.17], "O35": [4.74, 3.92, 3.11], "O40": [9.58, 10.79, 2.09], "O41": [7.71, 9.0, 1.16], "O42": [9.27, 6.88, 9.09], "O43": [6.59, 10.18, 6.37], "O44": [10.0, 3.93, 5.73], "O45": [3.16, 2.91, 8.15], "O46": [11.78, 6.22, 9.2], "O47": [6.08, 2.24, 4.46], "O48": [1.59, 6.58, 3.06], "O49": [1.93, 3.78, 2.27], "O50": [3.73, 11.33, 2.54], "O51": [4.57, 10.33, 8.06], "O52": [3.59, 5.6, 1.43], "O54": [6.31, 12.11, 2.98], "O55": [6.92, 7.98, 8.07], "O56": [3.56, 1.49, 4.44], "O57": [1.2, 9.53, -0.83], "O58": [2.49, 9.94, 6.53], "O61": [13.59, 7.78, 5.94], "O62": [10.86, 6.7, 2.42], "O63": [10.71, 1.09, 2.68], "O65": [7.75, 2.64, 6.41], "O66": [0.38, 2.32, 0.92], "O67": [7.78, 11.58, 0.24], "O68": [2.81, 11.27, 9.81], "Te69": [7.62, 4.05, 1.58], "Te70": [2.49, 6.54, 7.47], "Te72": [4.58, 9.75, 6.22], "Te73": [6.62, 1.22, 5.97], "Te74": [8.98, 10.14, 0.36], "Te75": [-0.08, 5.37, -0.44], "Te76": [0.63, 11.28, -0.61], "Te77": [11.06, 6.44, 4.46], "Te78": [8.24, 4.47, 5.33], "Te81": [9.06, 7.48, 1.94], "Te83": [2.95, 12.1, 4.12], "Te84": [3.16, 9.49, 9.24], "Te85": [10.13, 5.61, 7.94], "Te86": [2.11, 2.89, 0.44], "Te87": [6.54, 3.68, 9.52], "Te88": [9.87, 2.41, 9.7], "Te89": [3.99, 3.4, 6.49], "Te90": [8.79, 1.24, 2.48], "Te93": [7.61, 7.53, 9.75], "Te95": [1.01, 7.87, 1.85], "Te98": [0.18, 2.2, 2.94], "Te99": [1.06, 9.11, 5.58], "Te100": [2.92, 1.03, 8.74], "Ni102": [6.09, 6.27, 7.34]}}, {"charge": "−1", "unpaired_electrons": 1, "carriers": "on or beside the defect", "formation_energy_in_r2scan_ev": 1.69, "correction_included_in_hse06_ev": 0.16, "bonds_of_the_added_Ni": "O at 1.82, O at 1.84, O at 1.90, O at 1.93, O at 1.96 Å", "atoms_with_most_spin": [{"atom": "Ni102", "spin": 0.94}, {"atom": "O33", "spin": 0.12, "from_the_added_atom_angstrom": 2.0, "bonds": "Te at 1.88, Ni at 1.96 Å"}], "other_minima": [{"uncorrected_energy_over_this_in_hse06_ev": 0.19, "unpaired_electrons": 3}], "unpaired_electrons_tried_in_either_method": [1, 3], "starts": {"HSE06": 2, "r²SCAN": 19}, "largest_force_ev_per_angstrom": 0.029, "relaxed_positions_of_atoms_that_moved_over_0.15_angstrom": {"O1": [2.42, 4.76, 6.53], "O5": [5.3, 4.49, 6.66], "O6": [0.23, 11.81, 8.96], "O8": [8.78, 2.78, 3.55], "O11": [7.67, 5.46, 7.08], "O12": [11.03, 8.11, 4.36], "O13": [7.85, 9.52, 9.42], "O15": [11.22, 6.89, 7.08], "O16": [8.92, 3.03, 0.94], "O17": [8.87, 0.56, 8.19], "O18": [0.21, 1.86, 5.1], "O19": [8.54, 5.8, 0.75], "O22": [9.06, 6.33, 5.02], "O23": [4.14, 6.83, 7.57], "O24": [5.17, 1.71, 7.02], "O25": [10.01, -0.2, 0.27], "O26": [1.66, 9.23, 3.79], "O27": [10.65, 7.64, 0.82], "O28": [4.34, 11.34, 5.4], "O29": [8.2, 9.4, 4.24], "O35": [4.72, 3.94, 3.19], "O36": [8.36, 3.61, 9.23], "O37": [-0.58, -0.34, 6.51], "O41": [8.15, 8.5, 0.57], "O42": [9.18, 7.25, 9.1], "O45": [3.28, 2.93, 8.2], "O46": [11.71, 6.46, 9.61], "O47": [6.0, 2.26, 4.52], "O57": [1.1, 9.92, -0.64], "O58": [2.35, 9.8, 6.41], "O61": [13.65, 7.64, 5.81], "O62": [10.36, 5.8, 2.77], "O63": [10.73, 1.22, 2.59], "O65": [7.67, 2.68, 6.48], "O66": [0.48, 2.43, 0.85], "O67": [7.7, 11.31, 0.41], "O68": [2.95, 11.43, 9.77], "Te69": [7.59, 4.14, 1.63], "Te70": [2.34, 6.38, 7.4], "Te72": [4.5, 9.66, 6.2], "Te73": [6.63, 1.22, 5.97], "Te74": [9.2, 10.2, 0.19], "Te75": [0.17, 5.57, -0.02], "Te76": [0.55, 11.73, -0.51], "Te77": [10.91, 6.25, 4.54], "Te78": [8.06, 4.57, 5.48], "Te80": [10.45, 11.35, 7.72], "Te82": [7.76, 8.75, 6.1], "Te85": [10.32, 5.91, 8.35], "Te87": [6.47, 3.53, 9.57], "Te89": [3.9, 3.3, 6.47], "Te90": [8.8, 1.35, 2.39], "Te91": [10.3, 1.98, 6.12], "Te93": [7.39, 7.77, 9.67], "Te98": [0.21, 2.29, 2.85], "Te99": [0.99, 8.88, 5.48]}}, {"charge": "−2", "unpaired_electrons": 2, "carriers": "on or beside the defect", "lowest_of_the_charges_tried_at_fermi_levels": "above 1.83 eV and below 3.22 eV", "formation_energy_in_r2scan_ev": 2.47, "correction_included_in_hse06_ev": 0.37, "bonds_of_the_added_Ni": "O at 1.94, O at 1.98, O at 2.00, O at 2.09, O at 2.10 Å", "atoms_with_most_spin": [{"atom": "Ni102", "spin": 1.75}], "unpaired_electrons_tried_in_either_method": [0, 2], "starts": {"HSE06": 1, "r²SCAN": 13}, "largest_force_ev_per_angstrom": 0.031, "relaxed_positions_of_atoms_that_moved_over_0.15_angstrom": {"O1": [2.52, 4.77, 6.48], "O3": [10.84, 3.99, 10.08], "O5": [5.33, 4.36, 6.9], "O6": [0.26, 11.78, 8.97], "O8": [8.8, 2.79, 3.54], "O11": [7.88, 5.48, 7.1], "O13": [8.02, 9.64, 9.45], "O15": [10.91, 6.88, 6.98], "O16": [8.92, 3.04, 0.93], "O17": [8.88, 0.52, 8.21], "O18": [0.23, 1.82, 5.08], "O19": [8.53, 5.81, 0.72], "O22": [9.01, 6.25, 4.82], "O23": [4.01, 6.98, 7.52], "O24": [5.17, 1.6, 7.04], "O25": [10.01, -0.15, 0.26], "O26": [1.63, 9.22, 3.73], "O27": [10.65, 7.66, 0.77], "O33": [6.22, 5.47, 9.29], "O36": [8.36, 3.63, 9.26], "O37": [-0.55, -0.34, 6.52], "O41": [8.16, 8.53, 0.54], "O42": [9.1, 7.22, 9.17], "O45": [3.23, 2.86, 8.19], "O46": [11.64, 6.42, 9.5], "O55": [6.69, 7.91, 7.85], "O57": [1.09, 9.9, -0.6], "O58": [2.33, 9.68, 6.39], "O60": [10.73, 2.64, 7.86], "O61": [13.48, 7.56, 5.75], "O62": [10.41, 5.81, 2.68], "O63": [10.73, 1.21, 2.6], "O64": [6.49, 7.55, 5.31], "O65": [7.7, 2.63, 6.52], "O66": [0.47, 2.43, 0.85], "O67": [7.71, 11.33, 0.42], "Te69": [7.6, 4.15, 1.64], "Te70": [2.29, 6.38, 7.35], "Te73": [6.66, 1.17, 6.0], "Te74": [9.22, 10.22, 0.17], "Te75": [0.13, 5.55, -0.13], "Te78": [8.09, 4.55, 5.51], "Te80": [10.46, 11.32, 7.69], "Te82": [7.73, 8.76, 6.14], "Te85": [10.14, 5.87, 8.29], "Te87": [6.47, 3.65, 9.57], "Te89": [3.95, 3.25, 6.48], "Te90": [8.8, 1.35, 2.39], "Te91": [10.31, 1.96, 6.1], "Te93": [7.37, 7.93, 9.65], "Te95": [1.14, 8.08, 1.84], "Te98": [0.21, 2.28, 2.86], "Te99": [0.93, 8.85, 5.4], "Ni102": [5.92, 6.13, 7.44]}}, {"charge": "−3", "unpaired_electrons": 1, "carriers": "some trapped elsewhere in the film", "lowest_of_the_charges_tried_at_fermi_levels": "above 3.22 eV", "formation_energy_in_r2scan_ev": 5.1, "correction_included_in_hse06_ev": 0.76, "bonds_of_the_added_Ni": "O at 1.97, O at 1.97, O at 2.00, O at 2.02, O at 2.10 Å", "atoms_with_most_spin": [{"atom": "Ni102", "spin": 1.73}, {"atom": "Te70", "spin": -0.6, "from_the_added_atom_angstrom": 3.4, "bonds": "O at 1.85, O at 1.90, O at 2.47 Å"}, {"atom": "O61", "spin": -0.14, "from_the_added_atom_angstrom": 4.8, "bonds": "Te at 1.82, Te at 2.47 Å"}], "other_minima": [{"uncorrected_energy_over_this_in_hse06_ev": 0.33, "unpaired_electrons": 3}, {"uncorrected_energy_over_this_in_hse06_ev": 0.36, "unpaired_electrons": 3}, {"uncorrected_energy_over_this_in_hse06_ev": 0.36, "unpaired_electrons": 1}], "unpaired_electrons_tried_in_either_method": [1, 3], "starts": {"HSE06": 4, "r²SCAN": 14}, "largest_force_ev_per_angstrom": 0.03, "relaxed_positions_of_atoms_that_moved_over_0.15_angstrom": {"O1": [2.72, 4.82, 6.42], "O3": [10.85, 3.97, 10.09], "O5": [5.42, 4.33, 7.02], "O6": [0.27, 11.83, 8.98], "O7": [6.46, 4.07, 11.46], "O8": [8.78, 2.81, 3.57], "O11": [7.94, 5.48, 7.09], "O13": [8.09, 9.65, 9.44], "O15": [10.64, 7.01, 6.91], "O17": [8.88, 0.49, 8.19], "O18": [0.26, 1.85, 5.1], "O22": [8.95, 6.18, 4.7], "O23": [4.19, 7.07, 7.51], "O24": [5.24, 1.55, 7.11], "O26": [1.61, 9.15, 3.7], "O33": [6.26, 5.52, 9.32], "O36": [8.34, 3.65, 9.26], "O42": [9.06, 7.12, 9.3], "O45": [3.22, 2.85, 8.17], "O46": [11.67, 6.45, 9.42], "O55": [6.79, 7.92, 7.85], "O57": [1.07, 9.94, -0.6], "O58": [2.35, 9.61, 6.36], "O60": [10.72, 2.65, 7.85], "O61": [13.34, 7.43, 5.7], "O65": [7.73, 2.6, 6.54], "O67": [7.73, 11.35, 0.41], "Te69": [7.57, 4.18, 1.65], "Te70": [2.57, 6.2, 7.73], "Te73": [6.69, 1.13, 6.05], "Te74": [9.24, 10.24, 0.15], "Te78": [8.09, 4.52, 5.51], "Te80": [10.49, 11.32, 7.66], "Te82": [7.74, 8.79, 6.13], "Te85": [10.08, 5.9, 8.24], "Te87": [6.46, 3.69, 9.58], "Te89": [4.01, 3.29, 6.49], "Te90": [8.8, 1.38, 2.41], "Te91": [10.34, 1.96, 6.09], "Te93": [7.38, 7.97, 9.68], "Te98": [0.25, 2.32, 2.86], "Ni102": [5.99, 6.16, 7.45]}}]}